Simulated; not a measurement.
{"formula": "CdInPSe", "space_group": "R3m", "property": "piezoelectric response", "method": {"name": "r²SCAN+rVV10, from the Berry phases and stresses of strained cells, the Born charges and the vibrations at Γ, at 0 K, with the response to a field in r²SCAN", "program": "dft", "known_error": "In our tests of r²SCAN on three crystals like wurtzite, d₃₃ was 2 to 20% from the measured one, and a soft crystal's coefficients, or those whose electrons' and atoms' parts largely cancel, can be much further off."}, "notes": ["The coefficients are the independent ones of one domain, in Voigt's notation, with x along a and y in the plane of a and b. e is for a held strain, and d for a free crystal."], "caution": "Some of these results are doubtful; see the notes after them.", "values": {"largest_longitudinal_e_C_per_m2": 0.17, "largest_longitudinal_d_pC_per_N": 2.5, "largest_shear_d_pC_per_N": 4.2, "size_of_hydrostatic_d_pC_per_N": 0.1, "largest_longitudinal_g_mV_m_per_N": 24.7, "largest_thickness_coupling_k2_percent": 0.3, "largest_shear_thickness_coupling_k2_percent": 0.6, "largest_clamped_film_e31f_C_per_m2": 0.15, "largest_harvesting_figure_GPa": 0.2, "e_C_per_m2": {"e15": -0.07, "e22": -0.1, "e31": -0.09, "e33": 0.17}, "d_pC_per_N": {"d15": -2.1, "d22": -1.5, "d31": -1.3, "d33": 2.5}, "elastic_constants_GPa": {"C11": 99.1, "C12": 44.6, "C13": 40.3, "C33": 109, "C44": 19.6, "C14": -8.5}}, "structure": {"cell": {"a": 4.211, "c": 20.953}, "sites": [["Cd", "3a", 0, 0, 0], ["In", "3a", 0, 0, 0.4903], ["P", "3a", 0, 0, 0.1207], ["Se", "3a", 0, 0, 0.6165]], "relaxed_in": "r²SCAN+rVV10", "starting_structure": "a calculated one, made by putting other elements into a structure from the Materials Project or the Crystallography Open Database and relaxing it with the learned potential PET-OMat"}, "ground_state": {"method": "r²SCAN+rVV10", "program": "dft", "energy_above_hull_meV_per_atom": 18, "magnetic_order": "none"}, "notes_on_the_results": {"notes": ["The longitudinal e is largest in size along c, at +0.17 C/m². Of that, −0.82 comes from the electrons with the atoms held, and +0.99 from the atoms' shifts, to which the vibration at 192 cm⁻¹ (65% Se and 34% In, by kinetic energy) gives +0.68.", "A plate's most nearly longitudinal thickness vibration has a coupling k² of up to 0.3%, with the plate's normal along c. Along it, the static permittivity with the cell held is 11.4, and the stiffness against stretching is 109 GPa. A shear thickness vibration's k² is up to 0.6%, with the normal along (x, y, z) = (0.00, 0.59, 0.81). Its motion is along (x, y, z) = (0.00, 0.82, −0.57), with an e of 0.14 C/m² in size and a stiffness at zero field of 33.3 GPa. The static permittivity along that normal is 11.4.", "In a film that its substrate holds in the plane, the transverse coefficient e₃₁,f, which is the charge on its faces for a stretch in the plane, is up to 0.15 C/m² in size, with the film's normal along c. With that normal, e₃₁,f is −0.15 C/m² for any stretch in the plane. Of the −0.15, +0.71 comes from the electrons with the atoms held, and −0.86 from the atoms' shifts, to which the vibration at 192 cm⁻¹ (65% Se and 34% In, by kinetic energy) gives −0.58. The harvesting figure e₃₁,f²/ε is up to 0.2 GPa, with the normal along c, where the film's relative permittivity is 11.5.", "In size, the largest longitudinal d is 2.5 pC/N, along c. The largest voltage coefficient g of a plate with electrodes on its faces, which is d over the free crystal's permittivity, both along its normal, is 24.7 mV m/N, along c. The largest shear coefficient of any cut is 4.2 pC/N in size, with the field along (x, y, z) = (0.00, 0.58, 0.82), and the shear in a plane that contains the field. The hydrostatic coefficient, which is the polarisation that an equal pressure on all sides gives, is 0.1 pC/N in size. For a field along the polar axis, in whichever sense gives the larger result, the least of the three principal strain coefficients is −1.3 pC/N.", "The electrons' and the atoms' parts largely cancel, so e and the figures that follow from it are rough.", "The remaining notes are on the crystal's structure and ground state.", "At its size, the gap in r²SCAN+rVV10 is typically 20 to 40% too narrow, by our tests, and can be under half the real one."]}, "run_times": {"this_property": ["r²SCAN+rVV10 finite-difference Γ-point phonons with their ground state (4 atoms, 242 k-points): 19 s on 16 vCPUs (AMD EPYC).", "r²SCAN DFPT permittivity and Born charges with their ground state (4 atoms, 242 k-points, 1,323-point k-mesh for the density and further k-points of its own for the field's response): 1.7 min on 4 vCPUs (AMD EPYC).", "r²SCAN+rVV10 single point with Berry-phase polarisation (4 atoms, 11×11×11 k-mesh): 55 s on 4 vCPUs (AMD EPYC).", "r²SCAN+rVV10 single point with Berry-phase polarisation, 4 runs (4 atoms, 11×11×11 k-mesh): 22 to 33 s each on 16 vCPUs (AMD EPYC), summing to 2.0 min.", "Together these used 47 vCPU-minutes."]}}